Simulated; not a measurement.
{"formula": "C9H13N5O3", "space_group": "P-1", "property": "band gap", "method": {"name": "HSE06, without phonons or spin–orbit coupling, but for the values that name the coupling", "program": "dft", "known_error": "In our tests on crystals of molecules or rare-gas atoms, HSE06's gap was 2 to 4.6 eV narrower than our G₀W₀'s and 3.8 narrower than one measured band gap, though 0.3 above one edge of absorption."}, "notes": ["Coordinates of k are in the reciprocal axes of the conventional cell."], "structure": {"cell": {"a": 7.31, "b": 8.296, "c": 8.886, "alpha": 89.92, "beta": 92.26, "gamma": 109.05}, "sites": [["C", "2i", 0.0868, 0.3304, 0.0219], ["C", "2i", 0.1047, 0.3597, 0.7572], ["C", "2i", 0.134, 0.3653, 0.2585], ["C", "2i", 0.1571, 0.8771, 0.1408], ["C", "2i", 0.2388, 0.4803, 0.045], ["C", "2i", 0.2465, 0.0029, 0.5428], ["C", "2i", 0.3335, 0.5836, 0.9256], ["C", "2i", 0.3411, 0.6011, 0.6492], ["C", "2i", 0.3618, 0.1172, 0.6671], ["H", "2i", 0.121, 0.3496, 0.3791], ["H", "2i", 0.1218, 0.9948, 0.129], ["H", "2i", 0.1069, 0.9199, 0.5779], ["H", "2i", 0.2175, 0.8715, 0.2534], ["H", "2i", 0.2047, 0.9605, 0.8257], ["H", "2i", 0.2257, 0.0809, 0.4492], ["H", "2i", 0.2281, 0.6287, 0.5808], ["H", "2i", 0.2615, 0.8723, 0.0582], ["H", "2i", 0.3276, 0.9225, 0.5032], ["H", "2i", 0.3659, 0.6038, 0.2574], ["H", "2i", 0.3934, 0.1426, 0.8957], ["H", "2i", 0.4023, 0.5224, 0.5831], ["H", "2i", 0.453, 0.7184, 0.6845], ["O", "2i", 0.0498, 0.3103, 0.6282], ["O", "2i", 0.4652, 0.722, 0.9375], ["O", "2i", 0.502, 0.7521, 0.3637], ["N", "2i", 0.0204, 0.2577, 0.1543], ["N", "2i", 0.0156, 0.2721, 0.881], ["N", "2i", 0.266, 0.4998, 0.1984], ["N", "2i", 0.2595, 0.5099, 0.7845], ["N", "2i", 0.3148, 0.0709, 0.8076]], "relaxed_in": "r²SCAN+rVV10", "starting_structure": "a measured one from the Crystallography Open Database"}, "values": {"band_gap_eV": 4.19, "gap_type": "indirect, but nearly direct", "valence_top_at": "zone-boundary point k = (0.5, 0, 0)", "conduction_bottom_at": "zone-boundary point k = (0.5, −0.5, 0)", "least_direct_gap_eV": 4.2, "least_direct_gap_at": "zone-boundary point k = (0.5, −0.5, 0)", "band_gap_with_spin_orbit_eV": 4.19}, "ground_state": {"method": "r²SCAN+rVV10", "program": "dft", "energy_above_hull_meV_per_atom": 132, "band_gap_eV": 3.4, "magnetic_order": "none"}, "notes_on_the_results": {"notes": ["Spin–orbit coupling doesn't change the gap in r²SCAN on this structure, and so is taken not to change HSE06's.", "The remaining notes are on the crystal's structure and ground state.", "Its volume ends 5% smaller than in the measured structure from which it began. The calculation leaves out thermal and zero-point expansion."]}, "run_times": {"this_property": ["HSE06 single point with band energies (60 atoms, 12 k-points, bands at 6 k-points): 28 s on 16 vCPUs (AMD EPYC).", "r²SCAN single point, 2 runs (60 atoms): 10 s (24 k-points) and 14 s (72 k-points) on 16 vCPUs (AMD EPYC).", "r²SCAN single point with band energies, 2 runs (60 atoms, 24 k-points): 17 s (bands at 59 k-points) and 18 s (bands at 107 k-points) on 16 vCPUs (AMD EPYC).", "r²SCAN+SOC single point with band energies (60 atoms, 24 k-points, with a search for the band edges over many further k-points): 60 s on 16 vCPUs (Intel Xeon).", "Together these used 39 vCPU-minutes.", "Of these, the runs added for a study of the band edges with spin–orbit coupling (methods run: r²SCAN, r²SCAN+SOC) used 32 vCPU-minutes.", "A calculation may also rest on runs that weren't added for it."]}}